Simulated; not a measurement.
{"fragment": "Al(N(CH3)2)2(EtCp)", "formula": "AlC11H21N2", "abbreviations": {"EtCp": "ethylcyclopentadienyl, C7H9"}, "face": "NiAl(100)", "about": "Part of a network of reactions for the thermal atomic layer deposition of NiAl on itself. The slab was cut from the crystal at rev-vdW-DF2's lattice (a = 2.881 Å), and is 8.6 Å thick, with its lowest 57% of atoms held and Al outermost. In rev-vdW-DF2 its surface energy is 26% above that of the lowest face that was tried, (110), at chemical potentials midway between those of the film's equilibria with its two neighbouring solids. In rev-vdW-DF2's tests of this slab with Cl, CO and an adatom, a finer k-mesh than the energies' moved an energy of adsorption by up to 0.02 eV (1.4%), a wider cell (where the site was the same) by 0.007 eV (0.4%), and more held layers by 0.03 eV (1.9%), where the percentages are of those energies' mean size.", "method": "Plane-wave PAW DFT. rev-vdW-DF2 made the structures and vibrations, from starts that learned potentials proposed, and r²SCAN+rVV10, optB88-vdW and RPBE are single points on those structures. optB88-vdW is close kin to rev-vdW-DF2, so their agreement shows little, and RPBE has no dispersion, so it binds large fragments too weakly. A star marks what is adsorbed. Each fragment is alone in its cell on a clean face, where a film that grows is crowded and rough. Energies are electronic, with no zero-point energy unless they say so. The slab is Al72Ni54, with its lowest 72 atoms held, in a cell of 1.49 nm² by 27.5 Å, with a dipole correction. Its k-mesh is 2×2 shifted for structures and 3×3 shifted for energies, which are extrapolated from a Gaussian smearing of 0.2 eV. Each energy had a search for lower electronic states. rev-vdW-DF2's also tested for a magnet, and the other methods have spin only where it found one. Free molecules and solids were relaxed in rev-vdW-DF2 too, in cells and meshes of their own, and each method has one cutoff for them and the slab. Atoms count as bonded within 1.22 times the sum of their covalent radii plus 0.1 Å, and hollows of different stacking aren't told apart. Wavenumbers are with the slab held still, so by the reduced mass the stretch of a bond to one of its atoms is too low, by up to about half where that atom is much the lighter.", "search": "The learned potential PET-MAD relaxed 112 starts, which were made by docking it at random sites. It then tried 96 changes to the lowest. Another learned potential relaxed 144 more starts. DFT relaxed 5 of the proposed structures. Its state came from none of those searches' starts, but from a second search or a saddle's descent.", "known_errors": ["Against 9 binding energies of H, O and small molecules on Ru, Rh and Ir, derived from measurements, the mean absolute error was 0.33 eV (29% of the mean size) in rev-vdW-DF2, 0.49 (43%) in r²SCAN+rVV10, 0.33 (29%) in optB88-vdW and 0.29 (25%) in RPBE. In rev-vdW-DF2, all of them were too strong. RPBE's error is mostly that of NH₃ and two alkanes, which it binds too weakly or not at all. In rev-vdW-DF2, 7 differences between them of over 0.2 eV (0.61 on average) were 25% off, and 100% had the right sign. So rev-vdW-DF2 missed our pass mark (0.2 eV and 25%, with differences under 50% off and 85% right in sign). Trends between faces are barely tested. No measured case had a halogen, a precursor or a large ligand, or was on Mo or a compound.", "In all 26 whole reactions that were checked against tabulated enthalpies (of metal halides, carbonyls and RuO₄), all four methods put the way from the gaseous precursor to the film too far uphill, by a mean 1.6 to 1.9 eV a molecule (47% to 57% of the mean size). Their spread doesn't show this error, and how it's shared among the steps is unknown.", "A random 75 early fragments were searched again, about three times as hard and from another seed. In rev-vdW-DF2 that found a state over 0.1 eV lower (3% of a mean formation energy) in 6 of them, by at most 0.8 eV. The larger ones among them had had about 50 to 65 starts on PET-MAD, where later ones have 112."], "first_starts_that_became_something_else_on_PET-MAD": {"Al(N(CH3)2)(EtCp)* + N(CH3)2*": 3, "Al(N(CH3)2)2* + (EtCp)*": 1}, "adsorption_energy_eV": {"reaction": "Al(N(CH3)2)2(EtCp)(g) → Al(N(CH3)2)2(EtCp)*", "rev-vdW-DF2": -4.28, "r²SCAN+rVV10": -4.5, "optB88-vdW": -4.38, "RPBE": -1.73, "range": "2.77 eV, 74% of their mean size (0.22 eV without RPBE)", "signs": "agree"}, "formation_energy_eV": {"reaction": "Al(solid) + 11 CH4(g) + 2 NH3(g) → Al(N(CH3)2)2(EtCp)* + 14.5 H2(g)", "rev-vdW-DF2": 6.04, "r²SCAN+rVV10": 7.21, "optB88-vdW": 5.61, "RPBE": 10.75, "range": "5.14 eV, 69% of their mean size (1.60 eV without RPBE)", "signs": "agree"}, "desorption": {"about": "Whole, by detailed balance with an ideal gas, assuming that every collision sticks with no barrier, on 15 sites a nm². It may react sooner. The adsorbate's atoms vibrate harmonically on a rigid slab, with imaginary modes and those under 50 cm⁻¹ raised to that, which understates the entropy of what is loosely bound.", "°C": [200, 300, 400], "rev-vdW-DF2_zero_point_change_on_adsorbing_eV": 0.0, "free_energy_of_adsorption_at_10_Pa_eV": {"rev-vdW-DF2": [-2.46, -2.07, -1.68], "r²SCAN+rVV10": [-2.67, -2.29, -1.9], "optB88-vdW": [-2.56, -2.17, -1.79], "RPBE": [0.09, 0.48, 0.87]}, "log10_rate_constant_per_s": {"rev-vdW-DF2": [-22.4, -14.5, -8.9], "r²SCAN+rVV10": [-24.7, -16.4, -10.6], "optB88-vdW": [-23.5, -15.4, -9.7], "RPBE": [4.7, 8.0, 10.2], "range": [29.4, 24.4, 20.8], "range_without_RPBE": [2.3, 1.9, 1.7]}}, "in_rev-vdW-DF2": {"bonded": "Al to 4 Al and 1 Ni; C to 1 Al (×4); N to 1 Al (×2)", "bonds_to_the_slab_Å": {"Al1–Al(s)": [2.74, 2.74, 3.01, 3.01], "Al1–Ni(s)": [2.74], "C9–Al(s)": [2.05], "C10–Al(s)": [2.03], "C12–Al(s)": [2.07], "C16–Al(s)": [2.07], "N22–Al(s)": [2.02], "N31–Al(s)": [2.02]}, "own_bonds_Å": {"C2–C6": 1.53, "C6–C9": 1.54, "C9–C10": 1.56, "C10–C12": 1.55, "Al1–C14": 1.98, "C12–C14": 1.55, "C9–C16": 1.56, "C14–C16": 1.55, "Al1–N22": 1.98, "C18–N22": 1.49, "N22–C23": 1.48, "Al1–N31": 1.98, "C27–N31": 1.49, "N31–C32": 1.48}, "bader_charge_e": -2.96, "bader_charges_e": {"Al1": 2.1, "C2": 0.02, "C6": 0.06, "C9": -0.56, "C10": -0.61, "C12": -0.59, "C14": -0.66, "C16": -0.6, "C18": 0.28, "N22": -1.52, "C23": 0.3, "C27": 0.28, "N31": -1.52, "C32": 0.3}, "work_function_eV": {"clean": 4.24, "with_it": 3.62}, "d_band_centre_of_the_bonded_atoms_when_clean_eV": -1.97, "largest_move_of_a_slab_atom_Å": 0.63, "wavenumbers_cm-1": "83 89 99 116 125 142 159 169 184 194 202 208 210 225 241 250 252 254 274 281 288 327 336 375 378 408 430 444 451 517 529 545 564 626 706 733 746 759 838 855 886 888 891 900 936 957 966 1008 1010 1014 1023 1051 1066 1071 1076 1082 1090 1108 1129 1135 1140 1167 1179 1197 1199 1222 1268 1292 1345 1378 1384 1405 1409 1411 1413 1420 1425 1428 1430 1442 1442 1447 1451 1460 2856 2869 2880 2883 2892 2895 2897 2900 2933 2939 2940 2942 2947 2951 2952 2993 2999 3000 3018 3038 3039", "poses_and_their_eV_above_it_on_the_structures_mesh": [["Al to 4 Al and 1 Ni; C to 1 Al (×4); N to 1 Al (×2)", 0.0], ["Al to 4 Al and 1 Ni; C to 1 Al (×4); N to 1 Al (×2)", 0.3], ["Al to 2 Al; C to 1 Al (×4); N to 1 Al", 0.4], ["Al to 4 Al and 1 Ni; C to 1 Al (×3); N to 1 Al (×2)", 0.64]], "structure_Å": "Al1 0.00 0.00 1.96; C2 2.47 3.97 4.46; H3 3.19 3.17 4.64; H4 2.68 4.78 5.17; H5 1.47 3.58 4.68; C6 2.56 4.50 3.02; H7 1.82 5.31 2.89; H8 3.55 4.97 2.86; C9 2.33 3.45 1.91; C10 3.42 2.34 1.88; H11 4.15 2.49 2.70; C12 2.67 0.99 2.02; H13 3.27 0.26 2.59; C14 1.30 1.31 2.68; H15 1.41 1.40 3.78; C16 0.98 2.68 2.03; H17 0.25 3.28 2.59; C18 -2.12 1.68 2.84; H19 -3.19 1.97 2.80; H20 -1.80 1.65 3.90; H21 -1.54 2.44 2.31; N22 -1.94 0.34 2.21; C23 -2.84 -0.58 2.93; H24 -3.86 -0.16 2.94; H25 -2.89 -1.56 2.44; H26 -2.51 -0.71 3.98; C27 1.69 -2.11 2.83; H28 2.45 -1.53 2.30; H29 1.98 -3.18 2.79; H30 1.67 -1.79 3.88; N31 0.35 -1.94 2.20; C32 -0.56 -2.84 2.94; H33 -1.54 -2.89 2.46; H34 -0.69 -2.52 3.99; H35 -0.14 -3.86 2.94; Ni(s) 0.10 0.11 -0.78; Al(s) 2.35 0.28 0.10; Al(s) -2.07 0.29 0.20; Al(s) 0.29 -2.07 0.20; Al(s) 0.29 2.35 0.11; Al(s) 2.31 4.30 0.05; Al(s) 4.32 2.31 0.06"}, "doubts": ["Some of these results are doubtful; see the notes after them."], "notes_on_the_results": {"doubts": ["It has a ring that lies on the slab, and holds its Al by only one carbon, so it's well on the way to splitting.", "In DFT 1 of its 5 starts didn't stay whole, and the lowest of those became Al(N(CH3)2)2* + (EtCp)*, so this minimum may be a high and short-lived one, whose energy is no guide to how strongly the face binds it."]}, "run_times": ["a search for a fragment's poses with the learned potential PET-MAD (161 atoms): 2,493 s on 16 vCPUs (Intel Xeon).", "relaxations with a learned potential, and not DFT (161 atoms): 46 s on one shared H100.", "rev-vdW-DF2 relaxation of a slab, 6 runs (126 to 161 atoms): 69 to 1,224 s each on 16 vCPUs (AMD EPYC, Intel Xeon).", "rev-vdW-DF2 single point on a slab, with a search for lower electronic states, 3 runs (126 to 161 atoms): 41 to 2,311 s each on 16 vCPUs (AMD EPYC, Intel Xeon).", "r²SCAN+rVV10 single point on a slab, with a search for lower electronic states, 2 runs (126 to 161 atoms): 248 to 311 s each on 16 vCPUs (AMD EPYC, Intel Xeon).", "optB88-vdW single point on a slab, with a search for lower electronic states, 2 runs (126 to 161 atoms): 87 to 259 s each on 16 vCPUs (AMD EPYC, Intel Xeon).", "RPBE single point on a slab, with a search for lower electronic states, 2 runs (126 to 161 atoms): 58 to 196 s each on 16 vCPUs (AMD EPYC, Intel Xeon).", "rev-vdW-DF2 force constants of an adsorbate by finite differences in the DFT code, 6 runs (161 atoms): 1,307 to 4,185 s each on 16 vCPUs (AMD EPYC, Intel Xeon)."]}